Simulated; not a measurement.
{"formula": "La4In3Sn", "space_group": "Pmm2", "property": "Mössbauer parameters", "of": {"nucleus": "119Sn"}, "method": {"name": "r²SCAN", "program": "dft", "known_error": "In our tests its isomer shifts missed 27 measured ones by 0.12 mm/s on average, and its splittings were typically a quarter off, and too large for tin(II)."}, "notes": ["The parameters are for atoms at rest. Velocities are for the γ ray of 23.87 keV. The splitting has the sign of eQVzz, for the excited level's tabulated quadrupole moment Q of −132 mb (Stone, IAEA, INDC(NDS)-0833, 2021).", "The hyperfine field rests on the calculated magnetic order, leaves out its orbital and dipolar parts, and isn't given as a value. At Sb in Pd₂MnSb it was 15% too large (Phys. Rev. C 13, OSTI 7362589).", "The isomer shift is against CaSnO₃ or SnO₂, from the density at the nucleus by a straight line that is fitted to the measured shifts of 27 sites. How well it ranks similar crystals hasn't been tested.", "Spin–orbit coupling is left out, which can move the gradients at and beside In and Sn. In our tests it moved some heavy elements' by next to nothing, and Bi's in Bi₂Se₃ by over half.", "The gradients are those of the magnetic state, whose order, uneven filling of the orbitals or slight distortion can give a site a gradient or an asymmetry that the structure's symmetry forbids."], "caution": "The crystal's structure or ground state is in some doubt; see the notes after the results.", "values": {"sites": {"Sn": {"isomer_shift_mm_per_s": 1.88, "quadrupole_splitting_mm_per_s": 0.87, "Vzz_1e21_V_per_m2": -10.0, "asymmetry": 0.55, "Vzz_axis": "along b", "contact_hyperfine_field_T": null}}}, "structure": {"cell": {"a": 4.537, "b": 4.817, "c": 12.086}, "sites": [["La", "1a", 0, 0, 0], ["La", "1b", 0, 0.5, 0.4996], ["La", "1c", 0.5, 0, 0.2769], ["La", "1d", 0.5, 0.5, 0.7773], ["In", "1a", 0, 0, 0.7168], ["In", "1b", 0, 0.5, 0.2169], ["In", "1c", 0.5, 0, 0.5613], ["Sn", "1d", 0.5, 0.5, 0.0598]], "relaxed_in": "r²SCAN", "starting_structure": "a guess, made by putting other elements into another crystal's structure, and relaxing or resizing it with learned potentials"}, "ground_state": {"method": "r²SCAN", "program": "dft", "energy_above_hull_meV_per_atom": 16, "magnetic_order": "ferromagnetic", "kind_of_order_is_decided_in_this_method": false}, "notes_on_the_results": {"notes": ["At Sn the calculation gives a contact hyperfine field of −4.4 T, counted as positive along the crystal's net spin moment.", "By Löwdin's projections, Sn's valence shell holds 1.33 s and 3.03 p electrons, of which the p orbital along the axis of Vzz holds 1.11 electrons, and the two across it 0.96 each on average. These counts move charge from anions to cations, so they compare only between sites with like neighbours, and to about 0.03 electron. In our tests an imbalance of under 0.2 electron followed the gradient poorly. In a few test crystals an s electron was worth about +3.6 mm/s of shift, and a p electron −0.4.", "The remaining notes are on the crystal's structure and ground state.", "The magnetic order is undecided, since the lowest states are too close to rank with confidence. DFT often gives a metal weak moments that the real one lacks, so this one's may not be real."]}, "run_times": {"this_property": ["r²SCAN single point with electric field gradients, 2 runs (8 atoms, spin-polarised): 95 s (720 k-points) and 2.8 min (1,540 k-points) on 16 vCPUs (AMD EPYC).", "r²SCAN single point (8 atoms, 320 k-points, spin-polarised): 70 s on 16 vCPUs (AMD EPYC).", "Together these used 89 vCPU-minutes."]}}